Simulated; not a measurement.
{"formula": "CsAlCl4", "space_group": "Pnma", "property": "Bader charges", "method": {"name": "r²SCAN+rVV10, with Bader's analysis of the density", "program": "our DFT code", "known_error": "In our tests on over 100 crystals, our DFT code's and VASP's mean charges of an element differed by 0.01 e in the median, and by about 0.3 e at most, in perchlorates, where our DFT code's match a calculation with all the electrons."}, "notes": ["A Bader charge is not an oxidation state: in a salt it's usually smaller, and in an alloy it also counts how the atoms share the space.", "Our own script averages the atoms' charges, and gives any maximum of the density on a bond between two like atoms of a non-metal or metalloid to those atoms.", "The remaining notes are on the crystal's structure and ground state.", "The gap of a halide in r²SCAN+rVV10 is typically 25 to 35% too narrow, by our tests."], "structure": {"cell": {"a": 11.567, "b": 6.985, "c": 9.224}, "sites": [["Cs", "4c", 0.1799, 0.25, 0.1698], ["Al", "4c", 0.0736, 0.25, 0.6935], ["Cl", "4c", 0.2226, 0.25, 0.5555], ["Cl", "4c", 0.4148, 0.25, 0.9251], ["Cl", "8d", 0.0832, 0.0032, 0.8316]], "relaxed_in": "r²SCAN+rVV10", "starting_structure": "a measured one from the Crystallography Open Database"}, "values": {"mean_charges_e": {"Cs": 0.9, "Al": 2.46, "Cl": -0.84}, "mean_basin_volumes_Å3": {"Cs": 38.4, "Al": 4.5, "Cl": 35.7}}, "ground_state": {"method": "r²SCAN+rVV10", "program": "our DFT code", "energy_above_hull_meV_per_atom": 0, "magnetic_order": "none"}, "run_times": {"this_property": ["Our DFT code, r²SCAN+rVV10 single point with Bader charges (24 atoms, 48 k-points): 14 s on 16 vCPUs (AMD EPYC)."]}}